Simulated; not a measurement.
{"formula": "Tb2Pd2In", "space_group": "P4/mbm", "property": "phonon-limited electrical resistivity", "method": {"name": "Harmonic phonons and their coupling to the electrons by linear response in r²SCAN, without spin–orbit coupling, and then the Boltzmann equation, whose result our own script scales to the converged plasma energy", "program": "our DFT code", "known_error": "In our tests it gave 0.35 to 1.6 times the measured resistivities of 37 compounds, and typically 0.85 times, but no crystal in those tests has 4f moments."}, "notes": ["The mesh of phonons stands for a supercell 13 Å wide. The electrons' smearing of 0.4 eV, with which the phonons were calculated, can hide a weak charge-density wave. For the sums over the Fermi surface, the phonons and their coupling were interpolated onto a much denser mesh.", "The resistivity that is given without an axis is the inverse of the conductivity's mean over directions, the mean free path is a mean too, and the plasma energy a root mean square.", "Spin fluctuations are left out, and if they are strong here they would add to the resistivity. The 4f moments of Tb, which would scatter the carriers too, are left out.", "In our tests on 20 superconductors, λ in r²SCAN was typically 1.5 times the value inferred from experiment.", "The remaining notes are on the crystal's structure and ground state.", "Tb is calculated as trivalent, with its 4f electrons held in the core, so their moment and levels are left out. Its PAW file is pslibrary's, regenerated with an added f projector that was set by agreement with VASP."], "caution": "Some of these results are doubtful; see the notes after them.", "values": {"resistivity_300K_microohm_cm": 35, "resistivity_by_axis_300K_microohm_cm": {"a": 38, "c": 31}, "resistivity_rise_300K_percent_per_K": 0.34, "resistivity_77K_microohm_cm": 7.4, "resistivity_of_8nm_wire_along_best_of_three_axes_300K_microohm_cm": 39, "current_weighted_mean_free_path_300K_nm": 6.0, "drude_lifetime_300K_fs": 9.8, "electronic_thermal_conductivity_by_wiedemann_franz_300K_W_per_m_K": 21, "plasma_energy_eV": 3.8, "plasma_energy_by_axis_eV": {"a": 3.4, "c": 4.4}, "root_mean_square_fermi_speed_1e6_m_per_s": 0.49, "states_of_both_spins_at_fermi_level_per_eV_per_atom": 0.49, "electron_phonon_coupling_lambda": 0.4, "transport_electron_phonon_coupling": 0.43, "phonon_energy_below_which_half_of_the_transport_coupling_lies_meV": 9.8, "phonon_energy_below_which_half_of_the_resistivity_at_77K_lies_meV": 9.5}, "structure": {"cell": {"a": 7.705, "c": 3.702}, "sites": [["Tb", "4g", 0.1743, 0.6743, 0], ["Pd", "4h", 0.3723, 0.8723, 0.5], ["In", "2b", 0, 0, 0.5]], "relaxed_in": "r²SCAN", "starting_structure": "a calculated one from the Materials Project"}, "ground_state": {"method": "r²SCAN", "program": "our DFT code", "energy_above_hull_meV_per_atom": 0, "magnetic_order_without_4f_moments": "none"}, "notes_on_the_results": {"notes": ["In μΩ cm, the resistivity is 1207 times the transport coupling, λ_tr, over the square of the plasma energy in eV, times 0.99 for how fully 300 K excites the phonons, and times 0.97 for the rest: the current favours the states that scatter least, and the bands change within kT of the Fermi level. The rise with temperature and the value at 77 K are by Ziman's formula, which at 77 K lay 10 to 80% above the full Boltzmann equation in our tests.", "The wire is a square one along c, the best of three directions at right angles, whose walls scatter every electron diffusely. Wires in other directions may differ: in our two tests on cubic metals, they gave up to 7% more in NiAl, and about twice as much in ReO₃.", "The mean free path isn't scaled to the converged plasma energy, and its convergence with the mesh for the Fermi surface wasn't checked. With an eighth of the points on the mesh for the Fermi surface, the resistivity comes out within 1%, and changes by up to 2% along single directions, and the wire's differs by 2%. The full mesh's density of states is within 3% of the converged one. The phonons' own mesh wasn't refined. At q = (0.5, 0, 0) and q = (0.5, 0, 0.5) in the reciprocal axes of the cell that is given, where a distortion would double the primitive cell, the phonons are merely interpolated, so an instability there could be missed.", "The remaining notes are on the crystal's structure and ground state.", "Learned potentials relaxed some other structures of this formula and put them higher, and DFT didn't calculate them, so one may still be lower."]}, "run_times": {"this_property": ["Our DFT code, r²SCAN single point, 2 runs (10 atoms): 6 s (54 k-points) and 18 s (400 k-points) on 4 vCPUs (AMD EPYC).", "Our DFT code, r²SCAN relaxation (10 atoms, 180 k-points, 4 steps): 7 s on 16 vCPUs (AMD EPYC).", "Our DFT code, r²SCAN DFPT electron–phonon coupling with its ground state, Boltzmann resistivity and Eliashberg equations (10 atoms, 216 k-points, 8-point q-mesh, 4,096-point fine k- and q-mesh): 47 min on 60 vCPUs (Intel Xeon).", "Together these used 47 vCPU-hours."]}}